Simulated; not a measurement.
{"material": "amorphous SiO₂/largely crystalline HfO₂ with an oxide layer of 50% Mg and 50% Sr", "family": "dipole layers between amorphous silica and largely crystalline hafnia", "design": {"dopant": "Mg", "codopant": "Sr", "share": 50}, "added_cations_1e14_per_cm2": {"Mg": 3.63, "Sr": 3.63}, "method": "Learned potentials made this structure. NEP89 quenched the two films, and PET-MAD relaxed them, and then, with every mass set to 25 u, melted the middle of the stack at 5000 K, held it at 3200 K for 4.5 ps, cooled it to 1400 K in 9 ps and then to 100 K, and relaxed it. r²SCAN at 500 eV (PAW, Γ point, dipole correction) then relaxed it for up to 12 steps, towards 0.12 eV/Å. Atoms tagged 0 stayed where the potentials put them, and those tagged 2 moved as one body. The undoped stacks' and crystalline oxides' values were calculated beforehand in the DFT code, with the same PAW files. A threshold shift is the vacuum step of a blank, which is the same stack with a layer of HfO₂, less this stack's.", "check_against_measurements": "This method missed its check: for six elements, differences between mean shifts were 0.32 V off, where 0.25 was allowed and predicting no change gives 0.44. That supports a large change's direction, and not its size. The other quantities are unchecked. Measured with Sr alone, in other stacks: the most negative of five caps of unknown dose (Kirsch et al., Applied Physics Letters, 2008), whose shifts were 0.25 to 0.6 V in size (Sivasubramani et al., VLSI Symposium 2007).", "limits": "There is no silicon channel, gate metal or fixed charge, and the layer was put at the interface by hand. The potentials have no explicit long-range electrostatics. PET-MAD's energies favour large dipoles more than r²SCAN's do, so it probably exaggerates differences between layers. The slab's free faces can set its gap. The melt's height is fixed by an assumed volume for each oxide, which the added thickness mostly repeats.", "note": "This is one small glass. Its step scatters from glass to glass by 0.6 to 1.2 V, depending on the layer, so only the mean of many is a prediction. A state's shares are as the DFT code divides it among the atoms, and another division would give other shares.", "zero_of_the_shifts": "The blank only adds HfO₂ to HfO₂, which should shift nothing, yet its vacuum step lies 0.26 ± 0.05 V from that of the stack with no layer, for an unknown cause. So the zero of these shifts is unsure by about that much, and those from the blank were mostly more negative than the measured ones.", "threshold_shift_of_all_cells_V": {"mean": -0.717, "standard_error": 0.08, "cells": 128, "mean_from_the_stack_with_no_layer": -0.452}, "r2SCAN": {"vacuum_step_hafnia_less_silica_eV": -1.533, "slab_gap_eV": 3.485, "highest_filled_state_shares": {"Si": 0.04, "O": 0.95, "Hf": 0.0, "Mg": 0.0, "Sr": 0.01}, "lowest_empty_state_shares": {"Si": 0.0, "O": 0.43, "Hf": 0.57, "Mg": 0.0, "Sr": 0.0}, "threshold_shift_V": -0.333, "largest_force_left_eV_per_angstrom": 0.056, "dopants": {"Mg": {"effective_coordination_number": 4.4, "oxygen_bond_angstrom": 2.014, "share_of_its_oxygens_on_Si": 0.19, "share_of_its_oxygens_on_Hf": 0.81}, "Sr": {"effective_coordination_number": 5.24, "oxygen_bond_angstrom": 2.613, "share_of_its_oxygens_on_Si": 0.72, "share_of_its_oxygens_on_Hf": 0.33}}, "Si_O_Si_bridges": 44, "oxygens_on_one_Si": 9, "O_O_bonds": 0}, "structure_from_the_learned_potentials": {"cell_angstrom": [10.5, 10.5, 29.0], "elements": "Si O O O O Si O Si O O O O O O O O Si O O O O Si Si O Si Si Si Si O O O O O O O O O Si O O O Si Si O O O Si O Si Si Si Si O O Si O O O O O O O Si Si O O Si Si O Si O O O O O O O Hf O O O O O O Hf Hf Hf Hf Hf Hf Hf O O Hf Hf Hf Hf Hf Hf Hf Hf Hf Hf O O O O O Hf O O O Hf O O Hf O O O O O O O O O O O O O Hf O O Hf O O O O O Hf O O O O O O O O Mg Mg O Sr O Mg Sr Mg Sr O O O Sr", "tags": "0000011001100101111111111000100010000001101111100111010010010100111111102211121211121211122221211111122122122111212211122212221222112222111221121111111111111111", "positions_angstrom": [[9.438, 1.567, 7.569], [3.667, 6.087, 7.728], [10.252, 8.343, 5.948], [7.912, 2.169, 7.721], [0.241, 3.894, 8.85], [2.141, 5.543, 11.922], [4.16, 9.886, 13.9], [0.986, 3.529, 7.476], [6.335, 0.138, 7.483], [6.237, 4.827, 11.436], [6.887, 10.02, 11.291], [3.45, 8.221, 9.251], [4.907, 9.695, 5.591], [1.558, 2.206, 10.872], [9.073, 8.654, 8.447], [2.885, 1.508, 13.098], [8.574, 3.202, 14.542], [7.148, 2.252, 11.438], [0.894, 5.299, 10.869], [7.744, 8.292, 13.296], [3.674, 5.823, 11.34], [5.263, 6.097, 11.107], [5.57, 2.753, 15.121], [1.727, 6.745, 12.876], [10.109, 4.938, 9.917], [6.342, 1.71, 7.838], [2.511, 9.424, 8.661], [1.383, 8.343, 6.152], [8.698, 1.662, 13.755], [2.467, 2.821, 7.599], [5.47, 8.047, 7.532], [5.261, 2.635, 7.022], [5.48, 1.731, 13.862], [9.355, 0.16, 6.788], [1.267, 4.969, 6.802], [10.402, 2.577, 6.713], [9.43, 6.233, 9.188], [3.481, 10.419, 6.003], [10.253, 1.352, 8.962], [1.764, 10.302, 9.841], [5.461, 6.432, 9.551], [2.72, 5.62, 6.482], [4.341, 0.798, 13.172], [8.866, 4.198, 10.725], [5.928, 1.545, 9.408], [5.726, 7.426, 11.964], [1.866, 2.576, 12.45], [7.583, 8.795, 6.203], [6.082, 9.27, 6.668], [6.237, 1.001, 10.915], [7.095, 8.44, 11.826], [9.337, 7.765, 9.803], [2.229, 6.995, 5.718], [10.298, 0.51, 11.603], [9.071, 9.065, 6.859], [2.196, 9.582, 5.433], [0.526, 2.322, 13.315], [1.453, 8.596, 7.758], [3.56, 4.339, 5.815], [7.926, 7.736, 10.643], [3.37, 10.364, 7.643], [0.014, 8.177, 10.782], [4.518, 7.212, 8.54], [3.714, 2.834, 6.502], [7.104, 3.278, 15.331], [7.901, 4.065, 13.169], [10.09, 0.979, 13.234], [7.548, 3.818, 11.624], [0.034, 10.168, 14.068], [0.646, 0.993, 10.267], [4.775, 0.81, 11.599], [3.457, 1.497, 5.572], [0.263, 9.842, 21.541], [3.767, 2.068, 21.749], [10.458, 5.848, 17.58], [10.451, 3.315, 18.354], [5.533, 8.683, 19.823], [7.266, 0.596, 23.13], [5.527, 3.541, 19.955], [7.262, 9.842, 21.542], [5.163, 1.842, 16.384], [5.422, 6.062, 19.513], [1.933, 8.381, 15.757], [5.514, 7.003, 23.56], [7.146, 4.989, 19.417], [3.765, 0.594, 23.128], [9.062, 1.792, 17.858], [7.275, 10.009, 19.374], [1.92, 7.001, 17.234], [2.014, 8.433, 22.025], [9.015, 3.186, 22.045], [9.013, 4.56, 23.514], [2.016, 1.746, 23.565], [8.97, 7.416, 17.922], [5.515, 8.433, 22.025], [0.342, 9.91, 19.301], [0.28, 4.158, 16.334], [5.726, 2.256, 18.265], [5.476, 7.455, 17.895], [3.753, 4.861, 19.404], [3.66, 9.845, 19.424], [7.264, 5.852, 23.14], [3.764, 5.853, 23.139], [7.232, 8.69, 17.845], [9.014, 7.002, 23.56], [5.513, 9.807, 23.492], [7.294, 0.806, 17.702], [2.012, 4.56, 23.514], [5.515, 3.184, 22.046], [1.834, 3.001, 16.433], [7.262, 6.144, 17.688], [5.323, 0.688, 19.383], [0.264, 5.852, 23.138], [3.848, 6.06, 17.471], [3.762, 4.592, 21.56], [0.265, 0.596, 23.128], [9.076, 0.727, 19.645], [10.355, 0.298, 17.434], [2.031, 8.757, 19.994], [0.263, 4.594, 21.558], [5.514, 4.561, 23.514], [7.265, 4.594, 21.559], [3.834, 8.782, 17.714], [0.265, 2.071, 21.75], [9.017, 9.805, 23.493], [2.013, 7.002, 23.558], [3.92, 3.399, 18.036], [3.764, 7.316, 21.743], [0.263, 7.316, 21.742], [9.015, 8.431, 22.025], [8.967, 8.64, 19.751], [9.007, 5.715, 19.713], [2.016, 3.185, 22.045], [9.015, 1.745, 23.567], [7.264, 7.315, 21.742], [7.266, 2.07, 21.751], [2.026, 3.567, 19.941], [7.547, 3.281, 18.429], [0.392, 4.949, 19.491], [5.517, 1.745, 23.567], [2.015, 9.807, 23.493], [2.021, 6.049, 19.229], [2.112, 0.603, 19.019], [3.76, 9.841, 21.54], [9.211, 8.083, 16.021], [9.386, 2.576, 15.978], [5.517, 7.804, 15.843], [3.826, 8.853, 15.544], [3.308, 4.333, 16.243], [1.737, 5.562, 15.85], [6.39, 5.89, 14.57], [2.342, 4.086, 12.643], [0.288, 9.472, 16.011], [1.735, 9.039, 12.2], [2.066, 2.39, 18.275], [10.023, 6.937, 13.914], [0.415, 8.316, 18.031], [9.53, 4.62, 14.769], [4.733, 4.121, 14.969], [7.293, 9.574, 15.394]]}, "structure_after_r2SCAN": {"cell_angstrom": [10.5, 10.5, 29.0], "elements": "Si O O O O Si O Si O O O O O O O O Si O O O O Si Si O Si Si Si Si O O O O O O O O O Si O O O Si Si O O O Si O Si Si Si Si O O Si O O O O O O O Si Si O O Si Si O Si O O O O O O O Hf O O O O O O Hf Hf Hf Hf Hf Hf Hf O O Hf Hf Hf Hf Hf Hf Hf Hf Hf Hf O O O O O Hf O O O Hf O O Hf O O O O O O O O O O O O O Hf O O Hf O O O O O Hf O O O O O O O O Mg Mg O Sr O Mg Sr Mg Sr O O O Sr", "tags": "0000011001100101111111111000100010000001101111100111010010010100111111102211121211121211122221211111122122122111212211122212221222112222111221121111111111111111", "positions_angstrom": [[9.438, 1.567, 7.569], [3.667, 6.087, 7.728], [10.252, 8.343, 5.948], [7.912, 2.169, 7.721], [0.241, 3.894, 8.85], [2.13, 5.567, 11.861], [4.286, 10.034, 13.756], [0.986, 3.529, 7.476], [6.335, 0.138, 7.483], [6.163, 4.69, 11.252], [6.708, 9.964, 11.176], [3.45, 8.221, 9.251], [4.907, 9.695, 5.591], [1.584, 2.226, 10.827], [9.073, 8.654, 8.447], [2.82, 1.552, 13.084], [8.569, 3.299, 14.373], [7.186, 2.157, 11.333], [0.808, 5.296, 10.907], [7.673, 8.336, 13.172], [3.63, 5.74, 11.189], [5.227, 6.002, 11.041], [5.586, 2.936, 14.92], [1.79, 6.836, 12.748], [10.075, 4.922, 9.9], [6.342, 1.71, 7.838], [2.511, 9.424, 8.661], [1.383, 8.343, 6.152], [8.634, 1.684, 13.654], [2.467, 2.821, 7.599], [5.47, 8.047, 7.532], [5.261, 2.635, 7.022], [5.453, 1.978, 13.622], [9.355, 0.16, 6.788], [1.267, 4.969, 6.802], [10.402, 2.577, 6.713], [9.43, 6.233, 9.188], [3.481, 10.419, 6.003], [10.253, 1.352, 8.962], [1.758, 10.291, 9.84], [5.479, 6.43, 9.517], [2.72, 5.62, 6.482], [4.329, 0.959, 13.054], [8.821, 4.151, 10.635], [5.85, 1.579, 9.361], [5.679, 7.317, 11.932], [1.83, 2.631, 12.405], [7.583, 8.795, 6.203], [6.082, 9.27, 6.668], [6.165, 0.99, 10.833], [6.972, 8.405, 11.725], [9.283, 7.756, 9.806], [2.229, 6.995, 5.718], [10.258, 0.561, 11.519], [9.071, 9.065, 6.859], [2.196, 9.582, 5.433], [0.45, 2.397, 13.206], [1.453, 8.596, 7.758], [3.56, 4.339, 5.815], [7.826, 7.707, 10.558], [3.37, 10.364, 7.643], [-0.126, 8.153, 10.901], [4.518, 7.212, 8.54], [3.714, 2.834, 6.502], [7.142, 3.325, 15.252], [7.812, 4.053, 13.032], [10.033, 1.039, 13.12], [7.49, 3.746, 11.497], [-0.003, 10.223, 13.919], [0.665, 1.014, 10.237], [4.678, 0.922, 11.473], [3.457, 1.497, 5.572], [0.304, 10.113, 21.231], [3.809, 2.339, 21.44], [10.514, 6.057, 17.282], [10.509, 3.541, 18.052], [5.574, 8.953, 19.532], [7.307, 0.866, 22.82], [5.567, 3.795, 19.648], [7.303, 10.112, 21.233], [5.096, 1.999, 16.138], [5.472, 6.318, 19.257], [2.007, 8.595, 15.481], [5.555, 7.273, 23.251], [7.184, 5.23, 19.117], [3.807, 0.865, 22.819], [9.11, 2.023, 17.598], [7.325, 10.261, 19.082], [1.956, 7.207, 16.933], [2.056, 8.704, 21.716], [9.056, 3.457, 21.736], [9.054, 4.831, 23.205], [2.057, 2.016, 23.255], [9.01, 7.615, 17.646], [5.556, 8.703, 21.716], [0.374, 10.133, 19.002], [0.327, 4.388, 16.019], [5.776, 2.495, 17.971], [5.514, 7.723, 17.669], [3.799, 5.121, 19.1], [3.683, 10.135, 19.127], [7.305, 6.123, 22.83], [3.805, 6.124, 22.83], [7.303, 8.914, 17.588], [9.055, 7.272, 23.251], [5.554, 10.078, 23.183], [7.332, 1.048, 17.419], [2.054, 4.831, 23.204], [5.557, 3.455, 21.736], [1.882, 3.232, 16.113], [7.266, 6.349, 17.36], [5.361, 0.957, 19.103], [0.305, 6.122, 22.829], [3.893, 6.317, 17.206], [3.804, 4.863, 21.251], [0.306, 0.866, 22.819], [9.118, 0.985, 19.378], [10.334, 0.471, 17.156], [2.071, 9.017, 19.682], [0.305, 4.864, 21.249], [5.555, 4.831, 23.204], [7.306, 4.865, 21.25], [3.887, 9.053, 17.451], [0.306, 2.341, 21.44], [9.058, 10.076, 23.184], [2.054, 7.272, 23.249], [3.977, 3.661, 17.737], [3.806, 7.587, 21.434], [0.305, 7.586, 21.432], [9.056, 8.702, 21.716], [9.03, 8.895, 19.468], [9.041, 5.984, 19.381], [2.058, 3.455, 21.736], [9.057, 2.015, 23.258], [7.305, 7.586, 21.433], [7.308, 2.341, 21.441], [2.075, 3.82, 19.629], [7.616, 3.511, 18.182], [0.439, 5.182, 19.182], [5.559, 2.016, 23.258], [2.057, 10.078, 23.184], [2.056, 6.296, 18.946], [2.135, 0.858, 18.696], [3.801, 10.112, 21.231], [9.214, 8.182, 15.735], [9.491, 2.747, 15.718], [5.588, 8.048, 15.647], [3.905, 9.074, 15.377], [3.353, 4.57, 15.944], [1.793, 5.78, 15.56], [6.625, 6.096, 14.656], [2.31, 4.134, 12.639], [0.299, 9.577, 15.795], [1.81, 9.133, 12.235], [2.131, 2.643, 17.954], [9.909, 7.124, 13.44], [0.446, 8.528, 17.725], [9.464, 4.803, 14.523], [4.863, 4.365, 14.78], [7.347, 9.803, 15.148]]}, "run_times": ["melt and quench of 2 cells with the learned potential PET-MAD, 64 runs (160 atoms): 1,977 to 6,755 s each on 4 vCPUs (AMD EPYC, Intel Xeon).", "r²SCAN relaxation, 128 runs (160 atoms): 87 to 1,146 s each on 16 vCPUs (AMD EPYC, Intel Xeon).", "HSE06 single point, 4 runs (160 atoms): 406 to 487 s each on 16 vCPUs (AMD EPYC)."]}